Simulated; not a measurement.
{"formula": "Na4Ce3MnSe8", "space_group": "R-3m", "property": "Bader charges", "method": {"name": "r²SCAN+rVV10, with Bader's analysis of the density", "program": "our DFT code", "known_error": "In our tests on over 100 crystals, our DFT code's and VASP's mean charges of an element differed by 0.01 e in the median, and by about 0.3 e at most, in perchlorates, where our DFT code's match a calculation with all the electrons."}, "notes": ["A Bader charge is not an oxidation state: in a salt it's usually smaller, and in an alloy it also counts how the atoms share the space.", "Our own script averages the atoms' charges, and gives any maximum of the density on a bond between two like atoms of a non-metal or metalloid to those atoms.", "Electrons between the atoms, as in an electride, count as an atom's unless the density has a maximum there.", "The remaining notes are on the crystal's structure and ground state.", "r²SCAN leaves the 4f electron of trivalent Ce at the Fermi level, which can make an insulator a metal. A partly filled 4f shell has several states in r²SCAN, and a calculation can end in one that is up to 0.1 eV per atom above the lowest.", "Without a U, r²SCAN+rVV10 can turn an insulating sulfide or selenide with moments into a metal, as r²SCAN did GaV₄S₈ in our tests, though most such metals had no gap in HSE06 either.", "r²SCAN+rVV10 can give a metal moments that are too large, or that the real one lacks, and can choose the wrong order."], "caution": "The crystal's structure or ground state is in some doubt; see the notes after the results.", "values": {"mean_charges_e": {"Na": 0.86, "Ce": 1.84, "Mn": 1.22, "Se": -1.27}, "mean_basin_volumes_Å3": {"Na": 9.6, "Ce": 20.2, "Mn": 13.7, "Se": 37.5}}, "structure": {"cell": {"a": 8.341, "c": 20.536}, "sites": [["Na", "3a", 0, 0, 0], ["Na", "9e", 0.5, 0, 0], ["Ce", "9d", 0.5, 0, 0.5], ["Mn", "3b", 0, 0, 0.5], ["Se", "6c", 0, 0, 0.2473], ["Se", "18h", 0.1614, 0.8386, 0.577]], "relaxed_in": "r²SCAN+rVV10", "starting_structure": "a calculated one from the Alexandria database"}, "ground_state": {"method": "r²SCAN+rVV10", "program": "our DFT code", "energy_above_hull_meV_per_atom": 14, "magnetic_order": "ferromagnetic", "kind_of_order_is_decided_in_this_method": false}, "notes_on_the_results": {"notes": ["The remaining notes are on the crystal's structure and ground state.", "The magnetic order is undecided, since the lowest states are too close to rank with confidence.", "The ground state's Fermi level lies less than 0.1 eV below a gap of about 0.7 eV, with 1 hole between them for every 16 atoms."]}, "run_times": {"this_property": ["Our DFT code, r²SCAN+rVV10 single point with Bader charges (16 atoms, 8×8×8 k-mesh, spin-polarised): 5.9 min on 16 vCPUs (Intel Xeon)."]}}